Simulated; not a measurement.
{"material": "amorphous La₀.₇Nb₀.₃O₁.₈ on monolayer MoS₂", "family": "amorphous insulators on monolayer channels", "design": {"channel": "MoS2", "host": "La", "guest": "Nb", "share": 0.3, "nitrogen": 0}, "what": "band alignment of amorphous La₀.₇Nb₀.₃O₁.₈ and monolayer MoS₂, as the mean of 16 stacks", "method": "A stack is periodic, with one perfect trigonal prismatic sheet of 12 formula units between the two faces of a film of the insulator. The film was melted and quenched alone by the learned potential PET-MAD, with every mass set to 25 u, and four hydrogens on each face, which extra anions balance (two H₂O in an oxide). Restraints kept it within 21 Å, the anions apart, and each hydrogen on an anion near its face. That potential, with D3's dispersion, laid the sheet on the film and set the stack's height. Then r²SCAN+rVV10 relaxed its atoms for up to about eight steps at Γ, and r²SCAN at one other k-point lined up the sheet and the film's middle by the potentials at their atoms. The insulator's edges are medians over 6 cells of the glass alone, which PET-MAD quenched and r²SCAN relaxed. They are from PBE0 with 1/ε∞ of exact exchange, in one snapshot of PET-MAD's zero-point and 300 K vibrations. The sheet is cut from the 2H crystal, as r²SCAN+rVV10 relaxes that. Its edges are the free sheet's in HSE06, each moved as spin–orbit coupling moves r²SCAN's. The code is our DFT code, but for the crystal, the spin–orbit shifts and the glass's ε∞, which are VASP's. The optical permittivity is from r²SCAN in VASP.", "check_against_measurements": {"summary": "This method failed its check, against 20 barriers for holes by photoemission on MoS₂ and WS₂ of one or more layers. A change of insulator was 1.31 eV off (root mean square), where 0.5 was allowed and predicting no change gives 1.28. The values were 1.0 eV off, and the worst, one each of TiO₂ and ZnO, 2.5 eV. Three changes of channel on silica were 0.95 eV off, against 0.57. Six conduction edges by internal photoemission were from 0.4 eV too low to 1.4 eV too high. These figures are from before hydrogen was tethered to the anions in the melt. The channel's gap, which the barrier for electrons subtracts, is unchecked, as are the density, the permittivity and the bonds.", "properties": {}}, "caveats": ["The barriers rest on the dipoles of the film's faces, which the potential and the assumed amount of hydrogen set, and the standard errors leave that out. The potential feels no long-range field, and nothing keeps a film unpolarised. So a stack's barriers are for the film's middle, between faces whose own can differ by 2 eV. An insulator that is grown on a sheet may meet it quite differently, and its screening of the sheet's gap isn't included.", "A stack has a gap if r²SCAN gives it over 0.3 eV at its one k-point. The others are averaged in, and the mean is unsound if they are the majority.", "By our own rule, a cell is partly crystallised if its cations' strongest Bragg peak is over half a perfect crystal's. Glassy ones have 0.15 to 0.4 of it, and some lie between.", "The hybrid's gaps of these glasses can miss those of real films by about 2 eV either way. Silica's is 9.9 eV against a measured 8.9 (Afanas'ev and Stesmans, 2000).", "The quick quench leaves defects in some films, such as molecules of water, or silicon with under four anions."], "percent_of_stacks_with_a_gap": 100.0, "channel_gap_ev": 2.088, "values": {"electron_barrier_ev": 3.017, "hole_barrier_ev": 0.274, "insulator_gap_ev": 5.379, "density_g_cm3": 5.68, "optical_permittivity": 4.201}, "standard_errors_of_sampling": {"electron_barrier_ev": 0.08, "hole_barrier_ev": 0.088, "insulator_gap_ev": 0.078, "density_g_cm3": 0.08, "optical_permittivity": 0.049}, "standard_deviation_between_stacks_ev": 0.255, "with_the_glass_edges_from": {"r2scan": {"electron_barrier_ev": 2.377, "hole_barrier_ev": -0.531}, "hse06": {"electron_barrier_ev": 2.73, "hole_barrier_ev": 0.126}, "dielectric_dependent_pbe0_at_rest": {"electron_barrier_ev": 3.048, "hole_barrier_ev": 0.439}}, "partly_crystallised_but_counted_with_the_rest": {"stacks": "0 of 16", "cells_of_the_glass": "0 of 6"}, "estimate_for_four_sheets": {"how": "No such stack was calculated. Four free sheets' edges are placed by the potentials at their outermost sheet's atoms, in the monolayer's line-up. They are from a 6×6 k-mesh, which can widen the gap by about 0.1 eV.", "electron_barrier_ev": 3.025, "hole_barrier_ev": 0.814, "channel_gap_ev": 1.541}, "definitions": "The barrier for holes is the channel's valence edge less the insulator's, and that for electrons is the insulator's conduction edge less the channel's. By our own rule, the glass's valence edge passes over one filled level for every 20 anions, which in oxides usually puts it 0.2 to 0.7 eV under the highest, and with nitrogen can put it further. Its conduction edge passes over up to as many empty levels that are spread over fewer than ten atoms.", "run_times": ["r²SCAN and HSE06 on the channel in our DFT code, 2 runs (3 to 12 atoms): 8 to 30 s each on 16 vCPUs (AMD EPYC, Intel Xeon).", "melt, quench and vibrations of the glass with PET-MAD, 6 runs (95 atoms): 1,487 to 1,831 s each on 4 vCPUs (AMD EPYC, Intel Xeon).", "r²SCAN relaxation of the glass in our DFT code, 6 runs (95 atoms): 283 to 873 s each on 16 vCPUs (AMD EPYC, Intel Xeon).", "levels of the glass in our DFT code, once with HSE06 and twice with dielectric-dependent PBE0, 6 runs (95 atoms): 254 to 528 s each on 16 vCPUs (AMD EPYC, Intel Xeon).", "melt and quench of the film with PET-MAD, 16 runs (113 atoms): 694 to 1,954 s each on 4 vCPUs (AMD EPYC, Intel Xeon).", "relaxation of the sheet on the film with PET-MAD and D3, 16 runs (149 atoms): 241 to 1,990 s each on 4 vCPUs (AMD EPYC, Intel Xeon).", "r²SCAN+rVV10 relaxation of the stack in our DFT code, 16 runs (149 atoms): 72 to 165 s each on 16 vCPUs (AMD EPYC)."]}